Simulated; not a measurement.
{"formula": "Rb3NaBe2H8", "space_group": "P-3m1", "property": "relaxed structure and formation energy", "method": {"name": "r²SCAN", "program": "dft", "known_error": "On compounds other than oxides and halides in our tests, it missed measured formation enthalpies by 0.06 eV per atom and volumes by 1.6% on average. Its competing phases and elements may have used any of our builds. Put on one zero, their energies agreed within 0.13 meV per atom in nine of ten, but about one magnetic run in fifty ended in another state."}, "notes": ["A learned potential took the relaxation's first steps, and DFT finished it. No distortion of lower symmetry was looked for, except any that an order of spins or orbitals brings, so the crystal may be unstable against one.", "The hull is built from a list of measured and predicted phases of these elements, in the same method. Most of those were relaxed by a learned potential and then loosely by DFT, which in a few left the potential's cell as it was.", "The formation energy leaves out zero-point energy, which matters with so much hydrogen.", "A label such as Rb1 counts that element's sites, in the structure's order.", "The formation energy is relative to bcc Rb, bcc Na, hcp Be and H₂ molecules.", "Our list of phases has no other structure of this formula, so none was compared.", "The gap in r²SCAN is typically 20 to 30% too narrow, by our tests."], "structure": {"cell": {"a": 5.675, "c": 7.598}, "sites": [["Rb", "1a", 0, 0, 0], ["Rb", "2d", "1/3", "2/3", 0.3023], ["Na", "1b", 0, 0, 0.5], ["Be", "2d", "1/3", "2/3", 0.7412], ["H", "2d", "1/3", "2/3", 0.9304], ["H", "6i", 0.1934, 0.8066, 0.6734]], "relaxed_in": "r²SCAN", "before_relaxation": {"source": "a calculated one, made by putting other elements into a structure from the Materials Project or the Crystallography Open Database and relaxing it with the learned potential PET-OMat", "space_group": "P-3m1", "cell": {"a": 5.718, "c": 7.604}, "sites": [["Rb", "1a", 0, 0, 0], ["Rb", "2d", "1/3", "2/3", 0.3033], ["Na", "1b", 0, 0, 0.5], ["Be", "2d", "1/3", "2/3", 0.7425], ["H", "2d", "1/3", "2/3", 0.9321], ["H", "6i", 0.1935, 0.8065, 0.6744]]}}, "values": {"formation_energy_eV_per_atom": -0.343, "energy_above_hull_meV_per_atom": 11, "cohesive_energy_eV_per_atom": 2.46, "band_gap_eV": 4.87, "gap_is_direct": false, "least_direct_gap_eV": 5.21, "density_g_per_cm3": 2.39, "volume_Å3_per_atom": 15.13, "magnetic_order": "none", "dimensions_of_bonding": 3, "is_polar": false, "nearest_neighbours_Å": {"Be–H": 1.44, "Na–H": 2.31, "Rb–H": 2.83}, "neighbours": {"Rb1": "12 H (6 at 3.13 and 6 at 3.32 Å)", "Rb2": "10 H (1 at 2.83, 6 at 2.86 and 3 at 3.14 Å)", "Na": "6 H at 2.31 Å [NaH₆ octahedron]", "Be": "4 H (1 at 1.44 and 3 at 1.47 Å) [BeH₄ tetrahedron]", "H1": "1 Be at 1.44 Å and 4 Rb (1 at 2.83 and 3 at 3.32 Å)", "H2": "1 Be at 1.47 Å, 1 Na at 2.31 Å and 4 Rb (2 at 2.86, 1 at 3.13 and 1 at 3.14 Å)"}, "shortest_distances_of_other_pairs_Å": {"Rb–Be": 3.29, "Rb–Na": 3.6, "Na–Be": 3.75}, "lowest_mixture_of_other_formulas": [{"formula": "Rb2BeH4", "space_group": "Pnma", "share_of_atoms": 0.75, "formation_energy_eV_per_atom": -0.369, "structure_is_by_analogy": true}, {"formula": "Na2BeH4", "space_group": "Pnma", "share_of_atoms": 0.25, "formation_energy_eV_per_atom": -0.308, "structure_is_by_analogy": true}], "energy_above_that_mixture_meV_per_atom": 11}, "notes_on_the_results": {"notes": ["Through its 6 H, Na shares corners with 6 Be. Through its 4 H, Be shares corners with 3 Na. That count leaves out Rb.", "No moments survive from a start with parallel spins.", "The band gap is indirect, from Γ to K. The least direct gap lies at a point near k = (0.31, 0.31, 0). Here k is in the reciprocal axes of the conventional cell."]}, "run_times": {"relaxation_and_ground_state": ["The learned potential PET-MAD, first guess at the structure, which DFT may not use (14 atoms): 12 s on 4 vCPUs (AMD EPYC).", "r²SCAN single point, 2 runs (14 atoms): 9 s (48 k-points, spin-polarised) and 10 s (240 k-points) on 4 vCPUs (AMD EPYC).", "r²SCAN relaxation (14 atoms, 48 k-points, 6 steps): 9 s on 4 vCPUs (AMD EPYC).", "r²SCAN single point with band energies, 2 runs (14 atoms, 48 k-points): 7 s (bands at 7 k-points) and 11 s (bands at 39 k-points) on 4 vCPUs (AMD EPYC).", "Together these used 3.9 vCPU-minutes."]}}